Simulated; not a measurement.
{"formula": "Zr6CuGa2", "space_group": "P-62m", "property": "plasma frequency and Fermi velocity", "method": {"name": "r²SCAN", "program": "The DFT code and BoltzTraP2 26.3.1", "known_error": "In our tests on 28 metals, its plasma frequencies missed the measured ones by 13% in the median and were mostly too high, most of all in the magnets Fe and FeSn, at 1.7 and 2.6 times the measured."}, "notes": ["BoltzTraP2 interpolated the bands from 120 irreducible k-points. The sums over the Fermi surface are at 300 K, without spin–orbit coupling. The plasma frequency is Drude's, unscreened. All electrons are taken to have one mean free path λ, which isn't calculated. Correlations that make electrons heavier are left out."], "values": {"plasma_frequency_eV": 3.89, "rms_fermi_velocity_1e5_m_per_s": 3.44, "resistivity_times_mean_free_path_1e-16_ohm_m2": 12.3, "lowest_plasma_frequency_eV": 2.28, "highest_plasma_frequency_eV": 5.91, "resistivity_times_mean_free_path_along_best_axis_1e-16_ohm_m2": 5.84, "resistivity_times_mean_free_path_along_worst_axis_1e-16_ohm_m2": 27.7}, "structure": {"cell": {"a": 7.798, "c": 3.453}, "sites": [["Zr", "3f", 0.4035, 0, 0], ["Zr", "3g", 0.7393, 0, 0.5], ["Cu", "1a", 0, 0, 0], ["Ga", "2d", "1/3", "2/3", 0.5]], "relaxed_in": "r²SCAN", "starting_structure": "a calculated one from the Alexandria database"}, "ground_state": {"method": "r²SCAN", "program": "dft", "energy_above_hull_meV_per_atom": 39, "magnetic_order": "none"}, "notes_on_the_results": {"notes": ["The plasma frequency is 2.28 eV in the ab plane and 5.91 along c, with a root mean square of 3.89. On their own k-mesh, these sums have 0.99 states per eV and atom at the Fermi level.", "The resistivity times λ is 27.7 × 10⁻¹⁶ Ω m² in the ab plane and 5.84 along c, with a harmonic mean of 12.3."]}, "run_times": {"this_property": ["r²SCAN single point with band energies (9 atoms, 300 k-points, bands at 56 k-points): 22 s on 4 vCPUs (AMD EPYC).", "r²SCAN single point with band energies, 2 runs (9 atoms, 300 k-points): 11 s (bands at 120 k-points) and 21 s (bands at 320 k-points) on 16 vCPUs (AMD EPYC).", "BoltzTraP2, band interpolation and Boltzmann transport, 2 runs (9 atoms, 9 bands): 3 s (56 irreducible k-points) and 4 s (120 irreducible k-points) on 4 vCPUs (AMD EPYC).", "Together these used 10 vCPU-minutes."]}}